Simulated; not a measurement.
{"subject": "A step of wet etching: the Si–C bond of Si(OH)₂F–CH₂SiH₃, attacked in water by water, with 3 further water molecules", "context": "The cluster is a free molecule that stands for one site of SiC or SiCO, with no lattice to hold it. The etchant is met in rinses and every aqueous bath. Clusters and etchants are crossed systematically, so this needn't be a workable etch, and one step's rate isn't a film's etch rate.", "cluster_smiles": "O[Si:1](O)(F)[CH2:2][SiH3]", "etchant_smiles": "[OH2:3]", "numbered_atoms": "1 is the centre, 2 leaves it, and 3 or an atom like it attacks. Protons on N, O, S and halogens are free to move, so the names are of the starting forms.", "total_charge": 0, "method": {"search": "A learned potential (OrbMol-v2), with a correction for the solvent that we fitted to DFT, searched at random for the complexes, intermediates and saddles, with protons passing directly or by way of the other molecules. It kept only paths on which the named etchant breaks the named bond, though a water may bind the centre too, and which leave the cluster's other bonds whole. So an attack by another of the molecules, on another bond or on a capping group may be faster. Most of that search ran on a quicker network that we taught to copy the potential, which then refined the lowest. All structures are closed shells, so no path by way of radicals, or of the solid's own electrons and holes, was searched.", "structures_and_vibrations": "B3LYP-D4 in PySCF, in a C-PCM continuum of water with SMD's radii (but at least 2 Å for metals), then converged the lowest candidates, followed each saddle downhill to both its ends by relaxations in short steps, and gave the vibrations, by differences of its forces. Its basis is def2-SVP on H to F, and def2-TZVP on heavier atoms without the main groups' f functions, with diffuse functions on N, chalcogens and halogens. Every structure, vibration and energy here is from DFT or beyond. ", "energies": "Final energies are single points by PySCF, in the def2-TZVPD basis with density fitting, in SMD's continuum of water at 25 °C, with SMD18's radii for Br and I and at least 2 Å for each metal. Elements past Kr have def2's scalar-relativistic core potentials, and there is no other relativity, no spin–orbit coupling and no counterpoise correction. The second continuum is C-PCM, with 1.2 times the van der Waals radii (1.32 Å for H, and at least 2.4 Å for metals) and no surface tensions. The values in a vacuum are on the same structures. There most ions with two or more negative charges don't bind their last electrons, which only the basis holds in. CCSD(T) is a composite estimate of its basis limit in a vacuum, with ωB97M-V's solvation energy added: Hartree–Fock in quadruple zeta, MP2's correlation extrapolated from triple and quadruple zeta (both by PySCF), and Psi4's DLPNO-CCSD(T) less its local MP2 in triple zeta, with its normal cut-offs, but for a tight one on pairs and looser ones on triples. The bases are jun-cc-pV(n+d)Z for H, B to F and Al to Cl, cc-pwCVnZ for the d block, and aug-cc-pwCVnZ less its highest diffuse shell for the heavier p block, with core potentials from Cu on. The d block's outer cores and the heavier p block's d shells are correlated, and other cores are frozen. On 14 small reactions of ours, the local approximation was 0.014 eV (0.6% of their mean size) from canonical CCSD(T) on average, and at most 0.04 eV (3%), and bound every complex a little too weakly.", "charges_and_bond_orders": "Charges, Wiberg's bond orders (both in intrinsic atomic orbitals) and frontier levels are ωB97M-V's in SMD. Atoms are numbered by their lines in that point's own structure, and angles are in degrees.", "free_energies": "A free energy adds to each method's energy the zero-point and thermal terms of a rigid rotor and harmonic oscillator, with Grimme's free-rotor entropy for soft modes, at 1 mol/L. Each state is the lowest arrangement that was found for it, with no symmetry number or entropy of conformers, so values are for one bond. Changes of conformer and of hydrogen bonds, the moves of protons away from an intermediate's centre or within the reactants' and products' complexes, and a metal's uptake of water are all taken to be fast.", "barriers_and_rates": "The barrier is the largest rise in free energy along the path, from the separate reactants, their complex, or any intermediate that is reached before that rise's top. B3LYP-D4, with estimated thermal terms, judges which minima off the path are so reached. But where such a minimum seemed deep enough to raise the barrier, and its way in lay within about 30 kJ/mol of that top, ωB97M-V at 25 °C settles it for all methods. Every method's barrier is along the path that is lowest by ωB97M-V, which needn't be its own lowest. Rates are Eyring's, with no tunnelling or recrossing. The continuum is that of pure water at 25 °C at every temperature, which is a rough stand-in for a hot or concentrated bath, and its own entropy is counted in the energy. Bringing molecules together costs a gas's entropy here, so a barrier from the separate reactants probably grows too fast with temperature, by roughly 15 kJ/mol in 100 K, and these rates give no reliable activation energy."}, "known_errors": "These calculations missed their check against measurements, in every method. On 31 measured rates of molecules in water, ωB97M-V's barriers are 13 kJ/mol (17%) off on average, which is over a hundredfold in rate. It orders 49 of 53 clearly different pairs of molecules' rates rightly, but its differences are about as far off as the measured ones are large. Against 19 etch rates of Si, Ge and their compounds, each taken as one site's barrier, it's 27 kJ/mol (30%) off, and orders only 16 of 21 clear pairs rightly, so it doesn't predict selectivities. Its 22 activation energies are 30 kJ/mol (51%) too low on average. No molecule tested an oxidation, fluoride's attack on Si, or any bond of Si or Ge but Si–O, and nothing tested HfO₂, ZrO₂, a low-k film or any III–V compound but AlN. In our own tests, three new searches in place of the one, with an earlier and less thorough way of following them up, moved 102 barriers by 4 kJ/mol (6%) on average, 13 of them by over 10, and by at most 26. Converging and vibrating the structures again in a triple-zeta basis on every atom moved 21 smaller cases' barriers by 1.2 kJ/mol (1.4%) on average, and by at most 4. The forces leave out the grid's response. Adding it, on a finer grid, moved 34 structures' free energies by 0.3 kJ/mol on average (0.4% of a typical barrier), and by at most 3.", "separate_reactants": {"about": "The zero of every level is the cluster alone at 1 mol/L, and the etchant together with its waters at 13.8 mol/L, which is pure water's 55.3 shared among such clusters, each in the continuum.", "cluster": {"centre": "Si2", "centre's_charge": 1.91, "centre's_neighbours": [{"atoms": "Si2–C5", "group": "CH₂(Si), which leaves", "length_ang": 1.829, "bond_order": 0.81, "charge": -1.15}, {"atoms": "Si2–O1", "group": "OH", "length_ang": 1.635, "bond_order": 0.77, "charge": -0.91, "hydrogen_bonds_accepted": 0, "angle_from_the_leaving_atom": 110}, {"atoms": "Si2–O3", "group": "OH", "length_ang": 1.635, "bond_order": 0.77, "charge": -0.91, "hydrogen_bonds_accepted": 0, "angle_from_the_leaving_atom": 109}, {"atoms": "Si2–F4", "group": "F", "length_ang": 1.624, "bond_order": 0.62, "charge": -0.59, "hydrogen_bonds_accepted": 0, "angle_from_the_leaving_atom": 110}], "highest_filled_eV": -11.272, "lowest_empty_eV": 0.721}, "etchant_with_its_waters": {"molecules": "4 H₂O", "highest_filled_eV": -11.552}}, "mechanism": "associative: the centre takes a new group, and the bond breaks afterwards", "lowest_path_found": [{"point": "the reactants' complex", "molecules": "Si₂CH₇O₂F + 4 H₂O", "free_energy_at_25_C_kJ_per_mol": {"ωB97M-V": 10.5, "PBE0-D3(BJ)": 4.8, "r²SCAN-D4": 4.0, "LC-ωPBE-D3(BJ)": 11.3, "CCSD(T)": 12.7, "ωB97M-V in C-PCM": 11.3}, "energy_without_thermal_terms_by_ωB97M-V_kJ_per_mol": -41.7, "centre": "Si2", "centre's_charge": 1.89, "centre's_neighbours": [{"atoms": "Si2–C5", "group": "CH₂(Si), which leaves", "length_ang": 1.839, "bond_order": 0.79, "charge": -1.14}, {"atoms": "Si2–O1", "group": "OH", "length_ang": 1.636, "bond_order": 0.76, "charge": -0.92, "hydrogen_bonds_accepted": 1, "angle_from_the_leaving_atom": 115}, {"atoms": "Si2–O3", "group": "OH", "length_ang": 1.628, "bond_order": 0.8, "charge": -0.93, "hydrogen_bonds_accepted": 0, "angle_from_the_leaving_atom": 110}, {"atoms": "Si2–F4", "group": "F", "length_ang": 1.625, "bond_order": 0.61, "charge": -0.59, "hydrogen_bonds_accepted": 0, "angle_from_the_leaving_atom": 108}]}, {"point": "saddle 1", "what": "Between the two ends of its descents, Si2–O9 forms, H20 moves from O8 to O7, H23 moves from O9 to O10 and H25 moves from O10 to O8.", "unstable_mode_per_cm": "548i", "that_mode_mostly_changes": ["O8–H20", "O7–H20"], "free_energy_at_25_C_kJ_per_mol": {"ωB97M-V": 81.0, "PBE0-D3(BJ)": 74.0, "r²SCAN-D4": 65.6, "LC-ωPBE-D3(BJ)": 76.5, "CCSD(T)": 92.9, "ωB97M-V in C-PCM": 89.0}, "energy_without_thermal_terms_by_ωB97M-V_kJ_per_mol": 27.4, "note": "By ωB97M-V, with the thermal terms, it lies under a neighbouring minimum, and so is no barrier from that side.", "centre": "Si2", "centre's_charge": 1.82, "centre's_neighbours": [{"atoms": "Si2–C5", "group": "CH₂(Si), which leaves", "length_ang": 1.882, "bond_order": 0.72, "charge": -1.12}, {"atoms": "Si2–O1", "group": "OH", "length_ang": 1.695, "bond_order": 0.69, "charge": -0.92, "hydrogen_bonds_accepted": 0, "angle_from_the_leaving_atom": 121}, {"atoms": "Si2–O3", "group": "OH", "length_ang": 1.715, "bond_order": 0.64, "charge": -0.85, "hydrogen_bonds_accepted": 1, "angle_from_the_leaving_atom": 121}, {"atoms": "Si2–F4", "group": "F", "length_ang": 1.753, "bond_order": 0.46, "charge": -0.68, "hydrogen_bonds_accepted": 0, "angle_from_the_leaving_atom": 92}, {"atoms": "Si2–O9", "group": "OH", "length_ang": 1.784, "bond_order": 0.54, "charge": -0.9, "hydrogen_bonds_accepted": 1, "angle_from_the_leaving_atom": 92}], "other_changing_bonds": [{"atoms": "O7–H20", "length_ang": 1.208, "bond_order": 0.42}, {"atoms": "O8–H20", "length_ang": 1.21, "bond_order": 0.42}, {"atoms": "O8–H25", "length_ang": 1.026, "bond_order": 0.66}, {"atoms": "O10–H25", "length_ang": 1.548, "bond_order": 0.18}]}, {"point": "intermediate 1", "what": "an adduct", "molecules": "Si₂CH₈O₃F⁻ + H₃O⁺ + 2 H₂O", "free_energy_at_25_C_kJ_per_mol": {"ωB97M-V": 83.1, "PBE0-D3(BJ)": 77.8, "r²SCAN-D4": 69.5, "LC-ωPBE-D3(BJ)": 81.9, "CCSD(T)": 92.2, "ωB97M-V in C-PCM": 89.5}, "energy_without_thermal_terms_by_ωB97M-V_kJ_per_mol": 15.3, "centre": "Si2", "centre's_charge": 1.81, "centre's_neighbours": [{"atoms": "Si2–C5", "group": "CH₂(Si), which leaves", "length_ang": 1.881, "bond_order": 0.75, "charge": -1.11}, {"atoms": "Si2–O1", "group": "OH", "length_ang": 1.704, "bond_order": 0.68, "charge": -0.88, "hydrogen_bonds_accepted": 1, "angle_from_the_leaving_atom": 122}, {"atoms": "Si2–O3", "group": "OH", "length_ang": 1.721, "bond_order": 0.63, "charge": -0.86, "hydrogen_bonds_accepted": 1, "angle_from_the_leaving_atom": 122}, {"atoms": "Si2–F4", "group": "F", "length_ang": 1.749, "bond_order": 0.46, "charge": -0.67, "hydrogen_bonds_accepted": 0, "angle_from_the_leaving_atom": 91}, {"atoms": "Si2–O7", "group": "OH", "length_ang": 1.787, "bond_order": 0.54, "charge": -0.9, "hydrogen_bonds_accepted": 1, "angle_from_the_leaving_atom": 95}]}, {"point": "saddle 2", "what": "Between the two ends of its descents, Si2–C5 breaks, H18 moves from O7 to C5, H21 moves from O8 to O7 and H23 moves from O9 to O8.", "unstable_mode_per_cm": "1203i", "that_mode_mostly_changes": ["C5–H18", "O7–H18"], "free_energy_at_25_C_kJ_per_mol": {"ωB97M-V": 171.8, "PBE0-D3(BJ)": 165.7, "r²SCAN-D4": 152.6, "LC-ωPBE-D3(BJ)": 171.5, "CCSD(T)": 184.9, "ωB97M-V in C-PCM": 176.5}, "energy_without_thermal_terms_by_ωB97M-V_kJ_per_mol": 124.2, "centre": "Si2", "centre's_charge": 1.9, "centre's_neighbours": [{"atoms": "Si2–C5", "group": "CH₃(Si), which leaves", "length_ang": 2.137, "bond_order": 0.37, "charge": -1.14}, {"atoms": "Si2–O1", "group": "OH", "length_ang": 1.672, "bond_order": 0.7, "charge": -0.91, "hydrogen_bonds_accepted": 0, "angle_from_the_leaving_atom": 88}, {"atoms": "Si2–O3", "group": "OH", "length_ang": 1.671, "bond_order": 0.71, "charge": -0.92, "hydrogen_bonds_accepted": 0, "angle_from_the_leaving_atom": 89}, {"atoms": "Si2–F4", "group": "F", "length_ang": 1.722, "bond_order": 0.51, "charge": -0.65, "hydrogen_bonds_accepted": 0, "angle_from_the_leaving_atom": 179}, {"atoms": "Si2–O10", "group": "OH", "length_ang": 1.683, "bond_order": 0.68, "charge": -0.88, "hydrogen_bonds_accepted": 1, "angle_from_the_leaving_atom": 88}], "other_changing_bonds": [{"atoms": "C5–H18", "length_ang": 1.355, "bond_order": 0.42}, {"atoms": "O7–H18", "length_ang": 1.301, "bond_order": 0.35}]}, {"point": "the products' complex", "molecules": "SiH₃O₃F + SiCH₆ + 3 H₂O", "free_energy_at_25_C_kJ_per_mol": {"ωB97M-V": -65.0, "PBE0-D3(BJ)": -61.6, "r²SCAN-D4": -71.9, "LC-ωPBE-D3(BJ)": -59.0, "CCSD(T)": -65.4, "ωB97M-V in C-PCM": -63.3}, "energy_without_thermal_terms_by_ωB97M-V_kJ_per_mol": -111.8, "centre": "Si2", "centre's_charge": 2.0, "centre's_neighbours": [{"atoms": "Si2–C5", "group": "CH₃(Si), which leaves", "length_ang": 4.389, "bond_order": 0, "charge": -0.88}, {"atoms": "Si2–O1", "group": "OH", "length_ang": 1.624, "bond_order": 0.78, "charge": -0.95, "hydrogen_bonds_accepted": 0}, {"atoms": "Si2–O3", "group": "OH", "length_ang": 1.626, "bond_order": 0.77, "charge": -0.94, "hydrogen_bonds_accepted": 0}, {"atoms": "Si2–F4", "group": "F", "length_ang": 1.606, "bond_order": 0.62, "charge": -0.59, "hydrogen_bonds_accepted": 0}, {"atoms": "Si2–O10", "group": "OH", "length_ang": 1.627, "bond_order": 0.77, "charge": -0.94, "hydrogen_bonds_accepted": 0}]}], "barrier": {"at_25_C_kJ_per_mol": {"ωB97M-V": 171.8, "PBE0-D3(BJ)": 165.7, "r²SCAN-D4": 152.6, "LC-ωPBE-D3(BJ)": 171.5, "CCSD(T)": 184.9, "ωB97M-V in C-PCM": 176.5}, "range_over_the_methods_kJ_per_mol": 32.3, "that_range_as_percent_of_ωB97M-V's_barrier": 19, "by_ωB97M-V_it_runs": "from the separate reactants to saddle 2", "its_parts_by_ωB97M-V_kJ_per_mol": {"energy_in_a_vacuum": 133.0, "the_continuum": -8.8, "zero_point_energy": -0.4, "thermal_enthalpy": -3.5, "minus_T_times_entropy": 51.5}, "the_same_rise_by_the_structures'_B3LYP-D4_kJ_per_mol": 186.7}, "rates": [{"celsius": 25, "barrier_by_ωB97M-V_kJ_per_mol": 171.8, "log10_of_the_rate_per_second_in_pure_water": {"ωB97M-V": -17.3, "PBE0-D3(BJ)": -16.2, "r²SCAN-D4": -13.9, "LC-ωPBE-D3(BJ)": -17.3, "CCSD(T)": -19.6, "ωB97M-V in C-PCM": -18.1}}, {"celsius": 80, "barrier_by_ωB97M-V_kJ_per_mol": 181.8, "log10_of_the_rate_per_second_in_pure_water": {"ωB97M-V": -14.0, "PBE0-D3(BJ)": -13.1, "r²SCAN-D4": -11.2, "LC-ωPBE-D3(BJ)": -14.0, "CCSD(T)": -16.0, "ωB97M-V in C-PCM": -14.7}}, {"celsius": 160, "barrier_by_ωB97M-V_kJ_per_mol": 196.3, "log10_of_the_rate_per_second_in_pure_water": {"ωB97M-V": -10.7, "PBE0-D3(BJ)": -10.0, "r²SCAN-D4": -8.4, "LC-ωPBE-D3(BJ)": -10.7, "CCSD(T)": -12.3, "ωB97M-V in C-PCM": -11.3}}], "net_reaction": {"about": "That bond's reaction with the neutral reagent, between separate molecules in the continuum with no explicit water, each at 1 mol/L but for water, which is pure. Against eight measured equilibria, ωB97M-V's net reactions are 28 kJ/mol (109%) too favourable for the four in which HF replaces a borate's OH, and 6 (47%) off on average for the rest.", "smiles": "O + O[Si](O)(F)C[SiH3] >> C[SiH3] + O[Si](O)(O)F", "free_energy_at_25_C_kJ_per_mol": {"ωB97M-V": -90.7, "PBE0-D3(BJ)": -85.3, "r²SCAN-D4": -95.6, "LC-ωPBE-D3(BJ)": -84.2, "CCSD(T)": -92.0, "ωB97M-V in C-PCM": -96.8}, "energy_without_thermal_terms_by_ωB97M-V_kJ_per_mol": -76.7}, "other_saddles_or_held_points": {"about": "These are the structures' own B3LYP-D4 energies, with no thermal terms, above the reactants' complex. None is on the paths above.", "list": [{"between": ["the reactants' complex", "an adduct"], "is_a_saddle": true, "energy_kJ_per_mol": 43.1, "changing_bonds_ang": ["Si–O 2.31"]}, {"between": ["the reactants' complex", "an adduct"], "is_a_saddle": true, "energy_kJ_per_mol": 121.6, "changing_bonds_ang": ["O–H 1.54", "Si–O 2.27", "O–H 1.03", "O–H 1.55", "O–H 1.02"]}, {"between": ["an adduct", "a side reaction's product"], "is_a_saddle": true, "energy_kJ_per_mol": 121.6, "changing_bonds_ang": ["O–H 1.54", "Si–O 2.27", "O–H 1.03", "O–H 1.55", "O–H 1.02"]}, {"between": ["the reactants' complex", "the products' complex"], "is_a_saddle": true, "energy_kJ_per_mol": 197.5, "changing_bonds_ang": ["Si–C 2.08", "C–H 1.37", "O–H 1.28"]}]}, "starts_in_the_search": 8647, "series": ["Si–CH₂SiH₃, with OH or F on the centre, in which what changes is the number of F groups on the centre", "Si(OH)₂F–CH₂SiH₃ with each etchant"], "structures_ang": {"the separate cluster": ["O 1.239 -0.969 -1.337", "Si 0.697 -0.942 0.206", "O -0.572 -1.939 0.470", "F 1.916 -1.478 1.137", "C 0.239 0.766 0.675", "Si -1.131 1.597 -0.307", "H 1.563 -1.793 -1.733", "H -0.510 -2.887 0.274", "H -0.060 0.757 1.738", "H 1.142 1.397 0.601", "H -0.752 1.716 -1.737", "H -1.381 2.959 0.229", "H -2.391 0.817 -0.216"], "the reactants' complex": ["O -0.471 -1.178 -0.831", "Si 0.986 -0.494 -1.121", "O 1.637 0.174 0.214", "F 1.889 -1.776 -1.549", "C 1.023 0.723 -2.500", "Si 0.076 2.328 -2.279", "O -0.440 -3.002 1.300", "O -2.363 0.276 0.272", "O 0.845 -0.956 2.535", "O -1.241 0.845 2.688", "H -1.207 -0.607 -0.449", "H 1.439 -0.229 1.100", "H 0.646 0.224 -3.410", "H 2.079 0.985 -2.693", "H -1.365 2.065 -2.027", "H 0.188 3.161 -3.504", "H 0.613 3.106 -1.133", "H -0.489 -2.490 0.462", "H 0.078 -3.793 1.083", "H -2.496 1.103 -0.217", "H -1.983 0.548 1.149", "H 0.437 -1.802 2.217", "H 1.447 -1.190 3.258", "H -0.866 1.739 2.722", "H -0.462 0.240 2.716"], "saddle 1": ["O -0.682 0.395 2.916", "Si 0.233 -0.012 1.548", "O 0.637 -1.661 1.300", "F 1.647 0.113 2.576", "C 0.884 1.324 0.394", "Si 0.232 3.030 0.770", "O 0.343 -2.948 -0.906", "O 0.232 -1.408 -2.765", "O -1.226 -0.244 0.548", "O -1.572 0.252 -1.996", "H -1.628 0.449 2.724", "H 1.445 -1.927 1.764", "H 0.612 1.096 -0.650", "H 1.983 1.374 0.450", "H 0.746 4.040 -0.197", "H -1.253 3.078 0.705", "H 0.636 3.481 2.129", "H 0.463 -2.432 -0.030", "H 1.118 -3.528 -0.998", "H 0.300 -2.189 -1.844", "H -0.070 -1.876 -3.561", "H -1.793 -0.982 0.816", "H -1.460 0.114 -1.003", "H -1.336 1.178 -2.159", "H -0.489 -0.715 -2.532"], "intermediate 1": ["O 1.520 0.522 0.900", "Si -0.142 0.592 0.535", "O -0.925 -0.907 0.217", "F -0.442 0.301 2.234", "C -1.101 2.209 0.600", "Si -2.929 2.010 0.270", "O 0.166 0.681 -1.223", "O 1.394 -1.218 -2.573", "O 2.437 -2.069 1.200", "O 0.733 -2.696 -0.629", "H 2.067 0.696 0.120", "H -1.312 -1.279 1.024", "H -0.997 2.674 1.595", "H -0.717 2.925 -0.147", "H -3.561 1.090 1.253", "H -3.179 1.459 -1.089", "H -3.644 3.313 0.358", "H 0.975 -0.422 -2.117", "H 0.374 1.571 -1.538", "H 2.342 -1.025 -2.626", "H 1.093 -2.209 -1.474", "H 2.153 -1.122 1.256", "H 2.258 -2.449 2.074", "H -0.013 -2.066 -0.316", "H 1.451 -2.581 0.094"], "saddle 2": ["O 2.192 -1.303 -1.280", "Si 1.459 -1.441 0.217", "O 2.120 -0.793 1.608", "F 2.196 -2.971 0.505", "C 0.523 0.443 -0.154", "Si 1.917 1.624 -0.531", "O -1.294 2.311 -0.663", "O -3.351 0.725 -0.814", "O -2.569 -1.182 0.938", "O -0.082 -2.112 0.300", "H 2.787 -2.039 -1.489", "H 2.682 -1.419 2.090", "H 0.040 0.401 0.830", "H -0.032 -0.047 -0.965", "H 3.272 1.164 -0.151", "H 1.914 1.909 -1.988", "H 1.685 2.908 0.186", "H -0.377 1.426 -0.400", "H -1.388 2.890 0.113", "H -4.200 1.086 -0.515", "H -2.148 1.762 -0.716", "H -2.507 -0.816 1.833", "H -3.115 0.016 -0.156", "H -0.074 -3.064 0.484", "H -1.651 -1.477 0.718"], "the products' complex": ["O -0.912 -1.960 2.666", "Si 0.390 -1.184 2.083", "O 0.333 0.425 2.308", "F 1.625 -1.677 2.982", "C 2.253 1.567 -0.784", "Si 1.709 0.924 -2.452", "O -1.105 1.756 0.403", "O -2.894 -2.117 0.860", "O -1.339 -0.655 -0.910", "O 0.746 -1.607 0.554", "H -1.686 -2.079 2.048", "H -0.186 0.968 1.663", "H 1.613 1.164 0.014", "H 3.294 1.270 -0.576", "H 2.594 1.438 -3.533", "H 1.752 -0.561 -2.502", "H 0.321 1.353 -2.769", "H -1.924 2.183 0.703", "H -0.598 2.456 -0.039", "H 2.194 2.667 -0.755", "H -3.052 -3.017 0.535", "H -1.412 -0.621 -1.876", "H -1.336 0.281 -0.599", "H -2.465 -1.643 0.109", "H 0.087 -1.332 -0.131"]}, "run_times": ["search by a learned potential (OrbMol-v2) plus a model of solvation (25 atoms): 714 s on 32 vCPUs (AMD EPYC).", "convergence of saddles, with the descents to their ends, by B3LYP-D4 in C-PCM water, in PySCF, 8 runs (25 atoms): 39 to 1,543 s each on 8 vCPUs (AMD EPYC, Intel Xeon).", "relaxation of the lowest candidates by B3LYP-D4 in C-PCM water, in PySCF, 3 runs (25 atoms): 313 to 365 s each on 8 vCPUs (AMD EPYC, Intel Xeon).", "vibrations by B3LYP-D4 in C-PCM water, in PySCF, 5 runs (25 atoms): 515 to 750 s each on 16 vCPUs (AMD EPYC, Intel Xeon).", "search by a learned potential (OrbMol-v2) plus a model of solvation, 2 runs (12 to 13 atoms): 39 to 287 s each on 16 vCPUs (AMD EPYC).", "relaxation of the lowest candidates by B3LYP-D4 in C-PCM water, in PySCF, 5 runs (3 to 13 atoms): 17 to 165 s each on 4 vCPUs (AMD EPYC, Intel Xeon).", "vibrations by B3LYP-D4 in C-PCM water, in PySCF, 5 runs (3 to 13 atoms): 7 to 311 s each on 4 vCPUs (AMD EPYC, Intel Xeon).", "search by a learned potential (OrbMol-v2) plus a model of solvation, 3 runs (3 to 8 atoms): 10 to 142 s each on 4 vCPUs (AMD EPYC, Intel Xeon).", "def2-TZVPD single points in PySCF, in four functionals in SMD water, and in ωB97M-V also in C-PCM and a vacuum, 10 runs (3 to 25 atoms): 18 to 647 s each on 4 vCPUs (AMD EPYC)."]}